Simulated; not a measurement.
{"formula": "CuMg2GaS4", "space_group": "I-42m", "property": "point defect", "of": {"defect": "interstitial H"}, "method": {"name": "HSE06 supercell at one k-point, with the atoms held where r²SCAN left them after a search in PBEsol, and corrected for its size", "program": "VASP 6.6.1, with our DFT code for the band gap and the permittivities, and pydefect 0.10.1 for the correction", "known_error": "Hydrogen's levels were 0.09 eV from measured ones on average in eight semiconductors."}, "notes": ["Charges from +1 to −1 were calculated, in a supercell of 48 atoms whose images lie 10.3 Å apart. There, at one mean-value k-point, away from Γ, VASP relaxed eleven defect structures with PBEsol, and then, with r²SCAN, the best at each charge that the defect held. A relaxation stops, often at its first step in the second functional, once it is predicted to gain under 4 meV more in the first or 8 meV in the second, and that gain is counted. One that runs out of steps may have up to 50 meV left. The size correction (after Kumagai and Oba) uses a static permittivity of 7.5 to 7.7 by axis.", "Only its likeliest places were calculated, so a lower one may have been missed. Only the nearest neighbours are listed, so longer bonds may be left out.", "The remaining notes are on the crystal's structure and ground state.", "r²SCAN puts Cu's and Ag's filled d levels too high, so such a compound's gap is typically 0.6 to 1.1 eV too narrow, and can close."], "caution": "Some of these results are doubtful; see the notes after them.", "structure": {"cell": {"a": 5.494, "c": 10.919}, "sites": [["Cu", "2a", 0, 0, 0], ["Mg", "4d", 0, 0.5, 0.25], ["Ga", "2b", 0, 0, 0.5], ["S", "8i", 0.2464, 0.2464, 0.384]], "relaxed_in": "r²SCAN", "starting_structure": "a calculated one, made by putting other elements into a structure from the Materials Project or the Crystallography Open Database and relaxing it with the learned potential PET-OMat"}, "values": {"host_band_gap_eV": 2.96, "stable_charges": [1, -1], "transition_levels": [{"charges": "+1/-1", "above_valence_band_eV": 1.67, "below_conduction_band_eV": 1.29}]}, "ground_state": {"method": "r²SCAN", "program": "our DFT code", "energy_above_hull_meV_per_atom": 38, "magnetic_order": "none"}, "notes_on_the_results": {"notes": ["VASP then ran HSE06 on three of the defect's structures and on the perfect cell, with the atoms held. Those are the states that were stable in r²SCAN or might become so, and the hybrid hasn't tested any other charge. The valence-band top is the perfect cell's highest level, moved by r²SCAN's step from its k-point to the true top, and the gap of 3.0 eV is HSE06's by our DFT code.", "As the Fermi level rises through the gap, the defect's charge goes from +1 to −1. (+1/−1) lies 1.67 eV above the valence-band top and 1.29 eV below the conduction-band bottom. It takes more than one electron at once (negative U), and there the charge 0 lies 0.12 eV higher.", "Counting from the valence-band top, the study from r²SCAN's energies, in the same gap, has (+1/0) at 1.55 eV; (0/−1) at 1.59 eV.", "At a charge of +1, it has 1 S at 1.36 Å. At a charge of −1, it has 1 Ga at 1.74 Å and 2 Mg at 2.05 Å.", "HSE06 often makes so wide a gap too narrow, by a few tenths of an eV or, in the widest, by over 2 eV, so levels may lie further from one edge or both than is given, and one just inside the true gap may be missed."]}, "run_times": {"this_property": ["Our DFT code, r²SCAN single point (8 atoms, 75 k-points): 9 s on 4 vCPUs (Intel Xeon Platinum 8124M).", "Our DFT code, HSE06 single point with band energies (8 atoms, 75 k-points, bands at 2 k-points): 36 s on 16 vCPUs (AMD EPYC).", "Our DFT code, r²SCAN single point with band energies (8 atoms, 147 k-points, bands at 4 k-points): 6 s on 4 vCPUs (Intel Xeon 6975P-C).", "Our DFT code, r²SCAN DFPT Γ-point phonons, permittivity and Born charges with their ground state (8 atoms, 5×5×5 k-mesh, further k-points of its own for the field's response): 28 s on 16 vCPUs (AMD EPYC).", "pydefect, finite-size charge corrections, 13 runs: 2 to 3 s each on 4 vCPUs, summing to 27 s.", "Its runs, timed or not, include those on the perfect crystal, and the semilocal search for the defect's structures."]}}